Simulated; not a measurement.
{"formula": "MgCo6As3P", "space_group": "P-6m2", "property": "a calculation that gave no result", "of": {"calculation": "magnetocrystalline anisotropy", "settings": {"functional": "r2SCAN", "self-consistent": false}}, "method": {"name": "magnetocrystalline anisotropy, for the crystal as relaxed in r²SCAN", "program": "dft"}, "notes": ["The remaining notes are on the crystal's structure and ground state.", "r²SCAN puts the magnetic metals Cr, Fe and Co too low in energy beside many of their compounds, so one that has been made can seem unstable, most of all where that element is among its competing phases.", "r²SCAN can give a metal moments that are too large, or that the real one lacks, and can choose the wrong order."], "caution": "The crystal's structure or ground state is in some doubt; see the notes after the results.", "structure": {"cell": {"a": 6.732, "c": 3.456}, "sites": [["Mg", "1a", 0, 0, 0], ["Co", "3j", 0.5303, 0.4697, 0], ["Co", "3k", 0.2066, 0.7934, 0.5], ["As", "3k", 0.8169, 0.1831, 0.5], ["P", "1c", "1/3", "2/3", 0]], "relaxed_in": "r²SCAN", "starting_structure": "a calculated one from the Open Quantum Materials Database"}, "ground_state": {"method": "r²SCAN", "program": "dft", "energy_above_hull_meV_per_atom": 42, "magnetic_order": "antiferromagnetic"}, "notes_on_the_results": {"notes": ["The anisotropy is not settled, since the spins' response to spin–orbit coupling comes out unstable. An unstable response may be the method's fault, or the calculated collinear order may be no minimum.", "The remaining notes are on the crystal's structure and ground state.", "In its magnetic order, a distortion shifts atoms by up to 0.01 Å, which is averaged out in the structure that is given."]}, "run_times": {"this_calculation": ["r²SCAN single point with force-theorem magnetic anisotropy, stopped by an error, 3 runs (22 atoms, 162 k-points, spin-polarised): 4.1 to 7.5 min each on 16 vCPUs (Intel Xeon), summing to 17 min."]}}